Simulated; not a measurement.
{"formula": "YMg3Ga2", "space_group": "Immm", "property": "optical response and colour of a metal", "method": {"name": "r²SCAN", "program": "dft", "known_error": "In our tests on 21 metals, its reflectance near 633 nm missed the measured one by 4 percentage points in the median, but by 19 to 28 in copper, TiN and AuAl₂, and in an earlier test by 38 in VN."}, "notes": ["The spectrum is that of independent particles, without local fields or spin–orbit coupling. The free electrons' damping isn't calculated, but taken as 0.1 eV. The transitions between bands are smeared by 0.1 eV, and their lifetimes, which would smooth peaks and dips, are left out.", "A reflectance is a flat surface's at normal incidence, and the colour is that of its mirror reflection in daylight. They and ε are means over polarisations. The film is free-standing and has that mean ε, and the sunlight is AM1.5G. The sphere is far smaller than the wavelength, and a value for a range is a mean over photon energy.", "The lowest plasmon is taken as the first energy at which ε₁ rises through zero with an ε₂ under 2, or under 5 if that zero is sharp. The strongest peak of energy loss can lie far higher. Over 8 eV ε₁ often grazes zero, so the plasmon can be many eV wide, and another zero could have counted. Its energy hasn't been tested against measurement."], "values": {"unscreened_plasma_energy_of_free_electrons_eV": 2.56, "least_unscreened_plasma_energy_over_polarisations_eV": 2.49, "polarisation_of_plasmon_and_onset": "none, as they are those of the mean ε", "lowest_plasmon_eV": 12.92, "interband_onset_eV": null, "reflectance_percent": {"450 nm": 61, "550 nm": 63, "633 nm": 61, "650 nm": 60}, "permittivity_at_633_nm": {"ε1": -1.2, "ε2": 28}, "interband_ε2": {"0.5 eV": 55, "0.75 eV": 40, "1 eV": 34, "1.25 eV": 33, "1.5 eV": 38, "2 eV": 28, "3 eV": 14, "5 eV": 4.7}, "plasmonic_quality_−ε1/ε2_at_633_nm": 0.04, "colour_CIELAB": {"L*": 83, "a*": -2, "b*": 1, "C*": 2}, "sunlight_absorbed_by_an_opaque_piece_percent": 39, "daylight_through_a_10_nm_film_percent": 16, "width_of_hyperbolic_range_eV": 0.0, "absorption_of_a_small_sphere_in_water_um2_per_um3": {"400 to 700 nm": 12, "700 to 1350 nm": 3.8}, "mean_interband_ε2_from_800_to_2500_nm": 38}, "structure": {"cell": {"a": 4.421, "b": 8.455, "c": 13.958}, "sites": [["Y", "4i", 0, 0, 0.1277], ["Mg", "4g", 0, 0.3313, 0], ["Mg", "8l", 0, 0.1968, 0.3309], ["Ga", "4h", 0, 0.3538, 0.5], ["Ga", "4j", 0.5, 0, 0.2941]], "relaxed_in": "r²SCAN", "starting_structure": "a calculated one from the Alexandria database"}, "ground_state": {"method": "r²SCAN", "program": "dft", "energy_above_hull_meV_per_atom": 41, "magnetic_order": "none"}, "notes_on_the_results": {"notes": ["The free electrons' plasma energy is 2.56 eV (2.5 along a, 2.7 along b and 2.5 along c). The mean ε₁ first rises through zero at 0.57 eV, but with an ε₂ of 51 that is too damped to count as a plasmon. The lowest zero that is sharp, or has little loss, is the plasmon at 12.92 eV.", "The mean ε₂ of the transitions between bands is already over 1 at 0.3 eV, the lowest energy that is looked at, so no onset is given. A clear window, in which it stays under 1 just above the plasmon, is looked for only where the plasmon lies under 5 eV.", "At 633 nm, by axis, ε is 0.34 + 26i along a, −11 + 29i along b and 6.9 + 31i along c. Depending on the polarisation, it reflects 58% along a, 67% along b and 57% along c, a contrast of 9 points by the unrounded values.", "The absorption of a small sphere of it in water has no strong, clear peak between 0.5 and 5 eV, but rises to 104 μm² per μm³ by 5 eV. The sphere's plasmon needs ε₁ near −3.5 and a small ε₂.", "From 1.56 eV to 2.18 eV, ε₁ is negative for one polarisation and positive for another, and that is the widest of several such stretches. But to count as hyperbolic it has to be larger in size than ε₂ in both, and no such range is 0.05 eV wide. Within that stretch it comes nearest at 1.88 eV, where ε is 1.6 + 26i along a, −11 + 31i along b and 7.1 + 28i along c."]}, "run_times": {"this_property": ["r²SCAN single point with independent-particle optics (12 atoms, 288 k-points, 144-point k-mesh for the optics, 152 bands, k·p interpolation between the k-points): 1.9 min on 4 vCPUs (AMD EPYC)."]}}